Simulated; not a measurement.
{"formula": "Na9Sn4", "space_group": "P6_3/mmc", "property": "band gap", "method": {"name": "HSE06, without phonons or spin–orbit coupling", "program": "dft", "known_error": "In our tests HSE06 closed several narrow gaps, of up to 0.3 eV, and an optical one of 0.75 eV. A zero can also be false where the real crystal has a lower symmetry."}, "values": {"band_gap_eV": 0.0, "band_gap_with_spin_orbit_eV": null}, "structure": {"cell": {"a": 5.39, "c": 28.88}, "sites": [["Na", "2c", "1/3", "2/3", 0.25], ["Na", "4e", 0, 0, 0.1802], ["Na", "4f", "1/3", "2/3", 0.0179], ["Na", "4f", "1/3", "2/3", 0.1339], ["Na", "4f", "1/3", "2/3", 0.5927], ["Sn", "4e", 0, 0, 0.0511], ["Sn", "4f", "1/3", "2/3", 0.7013]], "relaxed_in": "r²SCAN", "starting_structure": "a measured one from the Crystallography Open Database"}, "ground_state": {"method": "r²SCAN", "program": "dft", "energy_above_hull_meV_per_atom": 0, "band_gap_eV": 0.0, "band_gap_with_spin_orbit_eV": 0.0, "magnetic_order": "none"}, "notes_on_the_results": {"notes": ["HSE06 with spin–orbit coupling wasn't run, since so plain a metal would have no gap with it either.", "The remaining notes are on the crystal's structure and ground state.", "The crystal's relaxation began in space group Cmcm with 26 atoms in the primitive cell, and ended within 0.03 Å of the higher symmetry of space group P6_3/mmc."]}, "run_times": {"this_property": ["HSE06 single point with band energies (26 atoms, 25 k-points, bands at 7 k-points): 39 s on 32 vCPUs (Intel Xeon)."]}}